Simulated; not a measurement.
{"formula": "YBiO4", "space_group": "P2/c", "property": "dielectric response", "method": {"name": "r²SCAN perturbation theory, at 0 K", "program": "dft", "known_error": "In our tests of r²SCAN on salts of Pb or Bi, without spin–orbit coupling, the static permittivity was typically 17% from the measured one and up to 68% (12 crystals), and no electronic permittivity under 10 was compared with a measurement."}, "notes": ["The indices and the reflectance, at normal incidence, hold well below the gap and above the vibrations, and the polarisability is by Clausius and Mossotti's relation. A single permittivity is a mean over directions, and the single index and the reflectance follow from the mean electronic permittivity. The principal indices are listed lowest first, and the birefringence is their spread.", "Tensors have x along a and y in the plane of a and b, and a Born tensor is that of the atom at its site's listed position, with a row for each direction of the field. An element's sites are numbered in the structure's order.", "The listed frequencies are harmonic, at Γ and transverse, with each degenerate set given once. Stability away from Γ wasn't calculated.", "The remaining notes are on the crystal's structure and ground state.", "The gap in r²SCAN is typically 20 to 30% too narrow, by our tests."], "caution": "Some of these results are doubtful; see the notes after them.", "structure": {"cell": {"a": 5.251, "b": 5.509, "c": 5.469, "beta": 94.39}, "sites": [["Y", "2e", 0, 0.2341, 0.25], ["Bi", "2f", 0.5, 0.7147, 0.25], ["O", "4g", 0.2442, 0.0593, 0.5709], ["O", "4g", 0.2529, 0.4508, 0.9779]], "relaxed_in": "r²SCAN", "starting_structure": "a calculated one, made by putting other elements into a structure from the Materials Project or the Crystallography Open Database and relaxing it with the learned potential PET-OMat"}, "values": {"static_permittivity": 23.1, "electronic_permittivity": 5.51, "ionic_permittivity": 17.6, "refractive_index": 2.35, "principal_refractive_indices": [2.302, 2.32, 2.418], "birefringence": 0.116, "reflectance_below_the_gap": 0.162, "electronic_polarisability_Å3_per_formula_unit": 11.3, "static_permittivity_tensor": [[19.0, 0, -1.0], [0, 18.0, 0], [-1.0, 0, 32.3]], "electronic_permittivity_tensor": [[5.78, 0, 0.17], [0, 5.3, 0], [0.17, 0, 5.45]], "born_charges_e": [{"site": "Y", "mean": 4.12, "tensor": [[4.63, 0, 0.02], [0, 3.8, 0], [0.23, 0, 3.94]]}, {"site": "Bi", "mean": 4.84, "tensor": [[4.08, 0, 0.16], [0, 5.09, 0], [0.08, 0, 5.35]]}, {"site": "O1", "mean": -2.24, "tensor": [[-2.24, -0.42, -0.35], [-0.56, -2.3, 0.04], [-0.38, 0.21, -2.16]]}, {"site": "O2", "mean": -2.25, "tensor": [[-2.11, 0.08, 0.26], [-0.02, -2.14, -0.14], [0.22, -0.25, -2.48]]}], "infrared_active_frequencies_cm-1": [87, 132, 167, 199, 207, 242, 272, 277, 355, 379, 508, 524, 561, 575, 609], "permittivity_that_each_adds": [5.97, 0.96, 1.31, 1.66, 3.18, 0.67, 0.0, 0.26, 1.43, 1.11, 0.58, 0.01, 0.14, 0.27, 0.05], "other_optical_frequencies_cm-1": [85, 108, 135, 160, 186, 196, 231, 284, 289, 331, 350, 390, 433, 443, 581, 598, 635, 635], "highest_polar_longitudinal_frequency_cm-1": 644}, "ground_state": {"method": "r²SCAN", "program": "dft", "energy_above_hull_meV_per_atom": 0, "magnetic_order": "none"}, "notes_on_the_results": {"notes": ["The k-mesh may be coarse for the vibrations. It wasn't refined further, since a small error in their forces would change the static permittivity by under 4%.", "The least direct gap is only 1.25 eV in r²SCAN, whose gaps are usually too narrow, and spin–orbit coupling is left out, so the electronic permittivity and the figures that follow from it may be far off.", "Of the 17.6 that the ions add to the mean permittivity, 5.97 comes from the vibration at 87 cm⁻¹ (kinetic energy 63% O, 25% Bi and 12% Y), 3.18 from that at 207 cm⁻¹ (75% O and 24% Y) and 1.66 from that at 199 cm⁻¹ (63% O and 35% Y). The polar vibrations' mean frequency, weighted by what each adds and taken over inverse squares, is 130 cm⁻¹.", "The lowest optical vibration's kinetic energy is 71% Bi, 19% O and 10% Y, and the highest one's 97% O.", "The structure's symmetry forbids piezoelectricity."]}, "run_times": {"this_property": ["r²SCAN DFPT Γ-point phonons, permittivity and Born charges with their ground state (12 atoms, 150 k-points, further k-points of its own for the field's response): 2.1 min on 16 vCPUs (AMD EPYC)."]}}